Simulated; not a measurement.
{"material": "amorphous SiO₂/largely crystalline HfO₂ with an oxide layer of 75% Ba and 25% Dy", "family": "dipole layers between amorphous silica and largely crystalline hafnia", "design": {"dopant": "Ba", "codopant": "Dy", "share": 25}, "added_cations_1e14_per_cm2": {"Ba": 5.44, "Dy": 1.81}, "method": "Learned potentials made this structure. NEP89 quenched the two films, and PET-MAD relaxed them, and then, with every mass set to 25 u, melted the middle of the stack at 5000 K, held it at 3200 K for 4.5 ps, cooled it to 1400 K in 9 ps and then to 100 K, and relaxed it. r²SCAN in our DFT code at 500 eV (PAW, Γ point, dipole correction) then relaxed it for up to 12 steps, towards 0.12 eV/Å. Atoms tagged 0 stayed where the potentials put them, and those tagged 2 moved as one body. The undoped stacks' and crystalline oxides' values were calculated beforehand in our DFT code, with the same PAW files. A threshold shift is the vacuum step of a blank, which is the same stack with a layer of HfO₂, less this stack's. The learned potential is poor for open 4f shells, so it melted Y in place of Dy, and only the DFT relaxation tells the two apart. There Dy is trivalent, with its 4f electrons held in the core, so their levels are left out of the gap.", "check_against_measurements": "This method missed its check: for six elements, differences between mean shifts were 0.32 V off, where 0.25 was allowed and predicting no change gives 0.44. That supports a large change's direction, and not its size. The other quantities are unchecked. No measured shift was compared for Ba. Measured with Dy alone, in other stacks: about −0.25 V from a 1 nm cap, of which an unknown share reached the interface (Van Elshocht et al., Journal of Vacuum Science and Technology B 27, 209, 2009).", "limits": "There is no silicon channel, gate metal or fixed charge, and the layer was put at the interface by hand. The potentials have no explicit long-range electrostatics. PET-MAD's energies favour large dipoles more than r²SCAN's do, so it probably exaggerates differences between layers. The slab's free faces can set its gap. The melt's height is fixed by an assumed volume for each oxide, which the added thickness mostly repeats.", "note": "This is one small glass. Its step scatters from glass to glass by 0.6 to 1.2 V, depending on the layer, so only the mean of many is a prediction. A state's shares are as our DFT code divides it among the atoms, and another division would give other shares.", "caution": "Some of these results are doubtful; see the notes after them.", "zero_of_the_shifts": "The blank only adds HfO₂ to HfO₂, which should shift nothing, yet its vacuum step lies 0.26 ± 0.05 V from that of the stack with no layer, for an unknown cause. So the zero of these shifts is unsure by about that much, and those from the blank were mostly more negative than the measured ones.", "threshold_shift_of_all_cells_V": {"mean": -1.202, "standard_error": 0.08, "cells": 128, "mean_from_the_stack_with_no_layer": -0.937}, "r2SCAN": {"vacuum_step_hafnia_less_silica_eV": -1.182, "slab_gap_eV": 3.623, "highest_filled_state_shares": {"O": 0.94, "Si": 0.03, "Hf": 0.01, "Dy": 0.0, "Ba": 0.01}, "lowest_empty_state_shares": {"O": 0.39, "Si": 0.0, "Hf": 0.61, "Dy": 0.0, "Ba": 0.0}, "threshold_shift_V": -0.362, "largest_force_left_eV_per_angstrom": 0.11, "dopants": {"Ba": {"effective_coordination_number": 5.41, "oxygen_bond_angstrom": 2.668, "share_of_its_oxygens_on_Si": 0.56, "share_of_its_oxygens_on_Hf": 0.59}, "Dy": {"effective_coordination_number": 5.02, "oxygen_bond_angstrom": 2.235, "share_of_its_oxygens_on_Si": 0.82, "share_of_its_oxygens_on_Hf": 0.27}}, "Si_O_Si_bridges": 40, "oxygens_on_one_Si": 16, "O_O_bonds": 0}, "structure_from_the_learned_potentials": {"cell_angstrom": [10.5, 10.5, 30.0], "elements": "O Si Si Si O O O Si O O O O O O O Si O O Si Si O O Si O O Si O O Si O Si O Si O Si O O O Si O O O O O Si Si O O O Si O O O O Si O O Si O O O O O Si O Si O Si Si Si O O O O O Hf O Hf O O Hf Hf Hf Hf Hf O O O Hf O O O O Hf O Hf O O O O O O O O O O O O O Hf O Hf Hf O Hf Hf O O O O Hf Hf O O O Hf O O Hf O Hf Hf Hf O O O Hf O O O O Hf O O Dy O Dy O O O O Ba Ba O O Ba Ba Ba Ba O O", "tags": "11101010011010101100010010001110100001111110111101101010100001010011101011112111111121212122222122121222122212212221111121112221112222112212212111111111111111111", "positions_angstrom": [[3.92, 6.539, 12.721], [6.42, 9.315, 10.742], [1.136, 9.61, 11.034], [6.634, 8.382, 7.717], [2.284, 9.959, 12.14], [3.826, 2.789, 9.032], [5.901, 1.642, 13.131], [9.465, 2.589, 8.484], [0.504, 2.255, 8.02], [5.476, 8.131, 11.283], [1.428, 8.274, 10.16], [0.215, 10.23, 7.978], [5.742, 0.294, 10.86], [9.564, 5.928, 6.297], [7.532, 2.54, 14.998], [0.152, 10.073, 6.342], [10.006, 3.768, 12.463], [5.911, 2.98, 10.936], [8.408, 1.641, 6.048], [4.251, 2.934, 7.492], [5.741, 6.997, 7.718], [1.017, 1.829, 12.389], [5.97, 5.375, 7.639], [7.142, 5.053, 6.576], [6.226, 5.593, 11.56], [5.689, 0.572, 6.31], [8.088, 7.968, 7.173], [10.138, 7.206, 8.607], [0.261, 2.893, 11.325], [10.222, 9.681, 11.834], [5.653, 4.515, 10.496], [8.391, 1.663, 7.682], [2.771, 4.211, 9.693], [6.766, 9.087, 9.159], [2.854, 0.858, 6.355], [1.548, 0.157, 5.683], [4.211, 0.313, 5.64], [1.206, 0.509, 10.148], [0.813, 6.76, 9.73], [1.967, 1.073, 17.102], [4.037, 4.811, 10.504], [6.248, 0.114, 15.172], [1.967, 5.587, 9.136], [4.683, 4.481, 7.192], [8.891, 9.688, 12.784], [5.408, 6.882, 12.376], [6.439, 7.077, 13.595], [9.655, 2.49, 10.144], [3.076, 2.492, 6.43], [5.299, 1.644, 11.634], [0.192, 6.153, 11.047], [6.43, 4.784, 9.075], [7.749, 9.257, 11.689], [9.149, 4.119, 8.088], [0.795, 2.173, 16.779], [2.651, 0.53, 7.966], [2.812, 1.098, 14.159], [9.586, 7.378, 7.074], [9.504, 0.503, 5.649], [8.792, 3.213, 5.649], [6.974, 1.133, 5.459], [1.62, 3.507, 10.605], [6.045, 9.573, 6.804], [2.461, 1.015, 12.612], [5.433, 1.809, 7.346], [8.686, 4.574, 6.594], [3.057, 8.744, 15.821], [7.004, 1.199, 14.242], [10.034, 5.827, 16.803], [1.196, 0.878, 8.599], [3.673, 1.756, 11.776], [10.424, 8.464, 6.177], [8.506, 2.709, 20.75], [1.463, 10.349, 20.841], [1.26, 2.552, 20.87], [8.457, 6.705, 19.144], [10.188, 1.27, 22.726], [3.259, 4.165, 20.421], [6.106, 0.184, 19.311], [3.543, 5.434, 15.463], [4.888, 1.716, 18.95], [10.17, 3.827, 20.28], [10.213, 9.332, 20.4], [6.887, 9.314, 20.457], [6.688, 5.049, 24.114], [10.008, 1.358, 16.136], [4.94, 9.001, 24.479], [3.266, 5.612, 18.77], [4.94, 7.633, 23.008], [10.086, 5.237, 18.405], [3.184, 3.798, 22.529], [6.688, 6.517, 22.72], [10.192, 3.798, 22.532], [10.188, 5.047, 24.117], [3.186, 1.269, 22.723], [1.637, 1.228, 19.301], [4.935, 3.752, 24.479], [1.441, 8.998, 24.48], [4.909, 8.136, 20.74], [10.187, 6.517, 22.724], [8.538, 10.389, 20.432], [1.44, 3.751, 24.491], [1.437, 0.94, 24.541], [8.438, 0.944, 24.54], [2.846, 8.026, 18.686], [8.434, 6.196, 24.538], [6.695, 3.796, 22.531], [4.939, 0.942, 24.533], [5.004, 5.246, 20.625], [4.939, 2.383, 23.008], [6.696, 9.046, 22.525], [3.201, 6.93, 16.583], [1.437, 7.632, 23.006], [1.437, 6.194, 24.538], [8.439, 7.634, 23.006], [1.378, 6.584, 19.154], [3.104, 2.808, 19.018], [1.493, 7.774, 20.872], [5.095, 6.916, 17.167], [1.352, 5.084, 20.488], [10.188, 10.294, 24.112], [3.048, 9.11, 20.407], [10.238, 7.824, 19.029], [8.852, 6.944, 17.024], [3.19, 6.518, 22.724], [6.69, 10.298, 24.11], [10.19, 9.047, 22.524], [0.112, 10.455, 18.726], [6.791, 4.058, 20.393], [8.464, 7.868, 20.893], [1.437, 2.385, 23.015], [8.44, 2.387, 23.013], [3.187, 10.294, 24.11], [8.443, 3.752, 24.49], [1.103, 3.279, 15.68], [8.611, 5.192, 20.52], [3.187, 5.046, 24.115], [6.692, 1.268, 22.721], [4.957, 2.693, 20.879], [4.94, 6.194, 24.541], [8.442, 9.001, 24.482], [5.123, 6.713, 19.155], [3.187, 9.046, 22.524], [6.501, 2.989, 18.747], [3.871, 0.336, 15.792], [3.448, 0.216, 19.294], [9.703, 2.932, 14.539], [6.863, 8.04, 18.898], [9.602, 4.988, 15.501], [9.11, 8.669, 14.001], [0.296, 2.657, 18.352], [6.936, 8.19, 15.702], [8.759, 6.226, 12.547], [6.75, 5.524, 18.835], [4.827, 1.833, 16.986], [8.321, 1.257, 18.201], [5.723, 4.186, 16.343], [0.436, 9.321, 16.277], [2.412, 4.844, 13.34], [8.403, 0.655, 13.44], [1.055, 6.572, 16.882]]}, "structure_after_r2SCAN": {"cell_angstrom": [10.5, 10.5, 30.0], "elements": "O Si Si Si O O O Si O O O O O O O Si O O Si Si O O Si O O Si O O Si O Si O Si O Si O O O Si O O O O O Si Si O O O Si O O O O Si O O Si O O O O O Si O Si O Si Si Si O O O O O Hf O Hf O O Hf Hf Hf Hf Hf O O O Hf O O O O Hf O Hf O O O O O O O O O O O O O Hf O Hf Hf O Hf Hf O O O O Hf Hf O O O Hf O O Hf O Hf Hf Hf O O O Hf O O O O Hf O O Dy O Dy O O O O Ba Ba O O Ba Ba Ba Ba O O", "tags": "11101010011010101100010010001110100001111110111101101010100001010011101011112111111121212122222122121222122212212221111121112221112222112212212111111111111111111", "positions_angstrom": [[3.97, 6.574, 12.779], [6.507, 9.228, 10.76], [1.278, 9.515, 10.887], [6.634, 8.382, 7.717], [2.432, 9.864, 11.977], [3.826, 2.789, 9.032], [6.089, 1.732, 13.147], [9.465, 2.589, 8.484], [0.504, 2.255, 8.02], [5.544, 8.074, 11.31], [1.594, 8.219, 9.974], [0.215, 10.23, 7.978], [5.915, 0.234, 10.988], [9.564, 5.928, 6.297], [7.969, 2.299, 14.888], [0.152, 10.073, 6.342], [10.105, 3.689, 12.348], [5.957, 2.939, 10.875], [8.408, 1.641, 6.048], [4.251, 2.934, 7.492], [5.741, 6.997, 7.718], [1.118, 1.749, 12.363], [5.97, 5.375, 7.639], [7.142, 5.053, 6.576], [6.234, 5.521, 11.596], [5.689, 0.572, 6.31], [8.088, 7.968, 7.173], [10.138, 7.206, 8.607], [0.336, 2.786, 11.25], [10.368, 9.504, 11.656], [5.665, 4.488, 10.499], [8.391, 1.663, 7.682], [2.808, 4.169, 9.657], [6.766, 9.087, 9.159], [2.854, 0.858, 6.355], [1.548, 0.157, 5.683], [4.211, 0.313, 5.64], [1.264, 0.494, 10.131], [0.884, 6.724, 9.654], [2.467, 0.777, 16.79], [4.043, 4.774, 10.522], [6.605, -0.131, 14.827], [2.004, 5.517, 9.061], [4.683, 4.481, 7.192], [9.062, 9.542, 12.614], [5.475, 6.839, 12.425], [6.557, 6.992, 13.605], [9.674, 2.4, 10.12], [3.076, 2.492, 6.43], [5.432, 1.619, 11.659], [0.319, 6.165, 11.013], [6.43, 4.784, 9.075], [7.896, 9.035, 11.591], [9.149, 4.119, 8.088], [1.278, 1.858, 16.497], [2.651, 0.53, 7.966], [2.881, 0.821, 14.078], [9.586, 7.378, 7.074], [9.504, 0.503, 5.649], [8.792, 3.213, 5.649], [6.974, 1.133, 5.459], [1.667, 3.412, 10.528], [6.045, 9.573, 6.804], [2.57, 0.896, 12.533], [5.433, 1.809, 7.346], [8.686, 4.574, 6.594], [3.597, 8.49, 15.502], [7.316, 1.074, 14.046], [10.58, 5.566, 16.392], [1.196, 0.878, 8.599], [3.802, 1.694, 11.789], [10.424, 8.464, 6.177], [9.057, 2.281, 20.4], [2.031, 9.917, 20.481], [1.846, 2.134, 20.526], [9.008, 6.294, 18.756], [10.757, 0.843, 22.354], [3.801, 3.754, 20.064], [6.661, -0.253, 18.92], [3.961, 5.049, 15.195], [5.442, 1.3, 18.607], [10.732, 3.39, 19.925], [10.774, 8.908, 20.031], [7.443, 8.888, 20.087], [7.257, 4.622, 23.743], [10.512, 1.036, 15.828], [5.508, 8.574, 24.107], [3.83, 5.182, 18.458], [5.508, 7.206, 22.637], [10.644, 4.88, 17.934], [3.752, 3.372, 22.157], [7.257, 6.09, 22.348], [10.76, 3.371, 22.16], [10.756, 4.62, 23.746], [3.755, 0.842, 22.352], [2.195, 0.811, 18.962], [5.504, 3.325, 24.108], [2.009, 8.571, 24.109], [5.47, 7.721, 20.376], [10.756, 6.09, 22.352], [9.093, 9.954, 20.062], [2.009, 3.324, 24.12], [2.006, 0.513, 24.169], [9.007, 0.517, 24.168], [3.414, 7.596, 18.305], [9.003, 5.769, 24.166], [7.264, 3.369, 22.16], [5.508, 0.515, 24.161], [5.567, 4.828, 20.29], [5.507, 1.956, 22.636], [7.264, 8.619, 22.154], [3.732, 6.654, 16.202], [2.006, 7.205, 22.634], [2.006, 5.767, 24.167], [9.007, 7.208, 22.635], [1.932, 6.167, 18.77], [3.656, 2.393, 18.682], [2.078, 7.337, 20.496], [5.6, 6.527, 16.83], [1.878, 4.663, 20.093], [10.757, 9.868, 23.74], [3.607, 8.685, 20.032], [10.798, 7.398, 18.689], [9.379, 6.651, 16.661], [3.758, 6.091, 22.352], [7.259, 9.871, 23.739], [10.759, 8.62, 22.153], [0.674, 10.033, 18.365], [7.349, 3.647, 20.028], [9.006, 7.434, 20.519], [2.006, 1.958, 22.643], [9.009, 1.96, 22.641], [3.756, 9.867, 23.739], [9.012, 3.325, 24.118], [1.495, 3.07, 15.5], [9.192, 4.759, 20.098], [3.756, 4.62, 23.744], [7.26, 0.842, 22.349], [5.522, 2.265, 20.519], [5.508, 5.767, 24.17], [9.01, 8.574, 24.11], [5.662, 6.287, 18.817], [3.756, 8.619, 22.152], [7.046, 2.578, 18.399], [4.318, 0.066, 15.432], [4.001, -0.211, 18.916], [10.102, 2.692, 14.328], [7.418, 7.632, 18.515], [10.158, 4.845, 15.012], [9.335, 8.58, 13.864], [0.789, 2.266, 18.089], [7.354, 8.063, 15.658], [8.872, 6.078, 12.521], [7.29, 5.118, 18.474], [5.312, 1.485, 16.669], [8.866, 0.874, 17.9], [6.073, 3.867, 16.033], [0.951, 9.048, 15.832], [2.478, 4.776, 13.24], [8.621, 0.567, 13.115], [1.589, 6.31, 16.461]]}, "notes_on_the_results": {"known_limit": "Where our DFT code holds a lanthanide's 4f shell in the core, it uses pslibrary's PAW files with an added f projector. That projector was set by agreement with VASP, so a repeat in VASP isn't wholly independent. "}, "run_times": ["melt and quench of 2 cells with the learned potential PET-MAD, 64 runs (161 atoms): 2,192 to 5,043 s each on 4 vCPUs (AMD EPYC, Intel Xeon).", "r²SCAN relaxation in our DFT code, 128 runs (161 atoms): 113 to 1,314 s each on 16 vCPUs (AMD EPYC, Intel Xeon).", "HSE06 single point in our DFT code, 4 runs (161 atoms): 537 to 1,134 s each on 16 vCPUs (AMD EPYC, Intel Xeon)."]}